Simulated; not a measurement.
{"formula": "LaNiIO6", "space_group": "P312", "property": "band gap", "method": {"name": "HSE06, without phonons or spin–orbit coupling, but for the values that name the coupling", "program": "dft", "known_error": "In our tests on 44 magnetic insulators of 3d metals, HSE06 missed the measured gap, mostly an edge of absorption, by 0.7 eV on average, and was usually too wide."}, "notes": ["Whether the gap is direct is judged in the zone of the magnetic cell, which is 4 times as large as the crystal's primitive cell and folds its bands.", "Excitations within a partly filled d shell can absorb light far below this gap.", "That is with the moments along c, and is only an estimate, since a magnet's band edges may be other states in the two methods.", "The remaining notes are on the crystal's structure and ground state.", "r²SCAN can choose the wrong magnetic order, or give one to a crystal that really has none."], "values": {"band_gap_eV": 3.94, "gap_type": "indirect", "least_direct_gap_eV": 3.97, "band_gap_with_spin_orbit_eV": 3.93}, "structure": {"cell": {"a": 5.194, "c": 5.175}, "sites": [["La", "1a", 0, 0, 0], ["Ni", "1d", "1/3", "2/3", 0.5], ["I", "1f", "2/3", "1/3", 0.5], ["O", "6l", 0.3807, 0.024, 0.7078]], "relaxed_in": "r²SCAN", "starting_structure": "a calculated one from the Alexandria database"}, "ground_state": {"method": "r²SCAN", "program": "dft", "energy_above_hull_meV_per_atom": 0, "band_gap_eV": 2.38, "band_gap_with_spin_orbit_eV": 2.37, "magnetic_order": "antiferromagnetic"}, "notes_on_the_results": {"notes": ["The gap with spin–orbit coupling is HSE06's, less the 0.01 eV that the coupling takes from the gap in r²SCAN on this structure."]}, "run_times": {"this_property": ["HSE06 single point with band energies (36 atoms, 16 k-points, bands at 4 k-points, spin-polarised): 5.7 min on 16 vCPUs (Intel Xeon)."]}}